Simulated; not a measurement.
{"formula": "Mg2Rh5SnB2", "space_group": "P4/mbm", "property": "Bader charges", "method": {"name": "r²SCAN, with Bader's analysis of the density", "program": "our DFT code", "known_error": "In our tests on over 100 crystals, our DFT code's and VASP's mean charges of an element differed by 0.01 e in the median, and by about 0.3 e at most, in perchlorates, where our DFT code's match a calculation with all the electrons."}, "notes": ["Sites are numbered by element in the order of the structure's list, and are given only where an element's atoms differ by 0.05 e or more.", "A Bader charge is not an oxidation state: in a salt it's usually smaller, and in an alloy it also counts how the atoms share the space.", "Our own script averages the atoms' charges, and gives any maximum of the density on a bond between two like atoms of a non-metal or metalloid to those atoms.", "Electrons between the atoms, as in an electride, count as an atom's unless the density has a maximum there.", "The values leave out spin–orbit coupling."], "values": {"mean_charges_e": {"Mg": 1.64, "Rh": -0.76, "Sn": 0.57, "B": -0.03}, "charges_of_unlike_sites_e": {"Rh1": -0.66, "Rh2": -0.78}, "mean_basin_volumes_Å3": {"Mg": 5.5, "Rh": 18.6, "Sn": 15.5, "B": 7.5}}, "structure": {"cell": {"a": 9.529, "c": 2.963}, "sites": [["Mg", "4g", 0.1756, 0.6756, 0], ["Rh", "2c", 0, 0.5, 0.5], ["Rh", "8j", 0.0723, 0.2223, 0.5], ["Sn", "2a", 0, 0, 0], ["B", "4g", 0.378, 0.878, 0]], "relaxed_in": "r²SCAN", "starting_structure": "a calculated one from the Alexandria database"}, "ground_state": {"method": "r²SCAN", "program": "our DFT code", "energy_above_hull_meV_per_atom": 0, "magnetic_order": "none"}, "run_times": {"this_property": ["Our DFT code, r²SCAN single point with Bader charges (20 atoms, 324 k-points): 26 s on 16 vCPUs (AMD EPYC)."]}}